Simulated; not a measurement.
{"formula": "Mg3Ag6Zn", "space_group": "P2_1/m", "property": "plasma frequency and Fermi velocity", "method": {"name": "r²SCAN", "program": "The DFT code and BoltzTraP2 26.3.1", "known_error": "In our tests on 28 metals, its plasma frequencies missed the measured ones by 13% in the median and were mostly too high, most of all in the magnets Fe and FeSn, at 1.7 and 2.6 times the measured."}, "notes": ["BoltzTraP2 interpolated the bands from 9400 irreducible k-points. The sums over the Fermi surface are at 300 K, without spin–orbit coupling. The plasma frequency is Drude's, unscreened. All electrons are taken to have one mean free path λ, which isn't calculated. Correlations that make electrons heavier are left out."], "structure": {"cell": {"a": 7.846, "b": 4.676, "c": 9.955, "beta": 108.46}, "sites": [["Mg", "2e", 0.0473, 0.25, 0.3913], ["Mg", "2e", 0.2672, 0.25, 0.9934], ["Mg", "2e", 0.8563, 0.25, 0.7857], ["Ag", "2e", 0.165, 0.25, 0.6863], ["Ag", "2e", 0.3627, 0.25, 0.2998], ["Ag", "2e", 0.5544, 0.25, 0.8716], ["Ag", "2e", 0.6574, 0.25, 0.177], ["Ag", "2e", 0.74, 0.25, 0.4857], ["Ag", "2e", 0.9628, 0.25, 0.0859], ["Zn", "2e", 0.4545, 0.25, 0.5874]], "relaxed_in": "r²SCAN", "starting_structure": "a calculated one from the Alexandria database"}, "values": {"plasma_frequency_eV": 6.93, "rms_fermi_velocity_1e5_m_per_s": 10.8, "resistivity_times_mean_free_path_1e-16_ohm_m2": 11.6, "lowest_plasma_frequency_eV": 6.28, "highest_plasma_frequency_eV": 7.6, "resistivity_times_mean_free_path_along_best_axis_1e-16_ohm_m2": 9.88, "resistivity_times_mean_free_path_along_worst_axis_1e-16_ohm_m2": 13.6}, "ground_state": {"method": "r²SCAN", "program": "dft", "energy_above_hull_meV_per_atom": 15, "magnetic_order": "none"}, "notes_on_the_results": {"notes": ["The plasma frequency is 7.60 eV along b, 6.84 at 2° from [101] and 6.28 at 16° from [10−1], with a root mean square of 6.93. On their own k-mesh, these sums have 0.27 states per eV and atom at the Fermi level.", "The resistivity times λ is 9.88 × 10⁻¹⁶ Ω m² along b, 11.9 at 3° from [101] and 13.6 at 11° from [10−1], with a harmonic mean of 11.6."]}, "run_times": {"this_property": ["r²SCAN single point with band energies, 36 runs (20 atoms, 140 k-points): from 23 s (bands at 63 k-points) to 2.6 min (bands at 523 k-points) on 16 vCPUs, summing to 38 min.", "BoltzTraP2, band interpolation and Boltzmann transport, 4 runs (20 atoms): from 12 s (11 bands, 180 irreducible k-points) to 36 s (12 bands, 1,240 irreducible k-points) on 4 vCPUs (AMD EPYC), summing to 81 s.", "BoltzTraP2, band interpolation and Boltzmann transport, 2 runs (20 atoms, 12 bands): 44 s (3,422 irreducible k-points) and 4.6 min (9,400 irreducible k-points) on 32 vCPUs (AMD EPYC).", "Together these used 13 vCPU-hours."]}}